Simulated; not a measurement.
{"formula": "YCo3Sn2", "space_group": "P6/mmm", "property": "relaxed structure and formation energy", "method": {"name": "r²SCAN", "program": "dft", "known_error": "On magnetic metals in our tests, it missed measured formation enthalpies by 0.08 eV per atom and volumes by 2% on average. Its competing phases and elements may have used any of our builds. Put on one zero, their energies agreed within 0.13 meV per atom in nine of ten, but about one magnetic run in fifty ended in another state."}, "notes": ["A learned potential took the relaxation's first steps, and DFT finished it. No distortion of lower symmetry was looked for, except any that an order of spins or orbitals brings, so the crystal may be unstable against one.", "The values with spin–orbit coupling rest on a further run, with no atom moved and the spins started along c. All the others leave it out.", "The hull is built from a list of measured and predicted phases of these elements, in the same method. Most of those were relaxed by a learned potential and then loosely by DFT, which in a few left the potential's cell as it was.", "In our tests the cohesive energies of 22 transition metals missed by 0.4 eV per atom on average, and a compound carries its elements' errors in proportion.", "The states at the Fermi level are averaged over about 0.1 eV.", "The formation energy is relative to hcp Y (ferromagnetic in r²SCAN, unlike the real metal; the moments lower that metal by about 40 meV per Y atom), ferromagnetic fcc Co (lower in r²SCAN than its usual form) and grey Sn.", "Our list of phases has no other structure of this formula, so none was compared.", "r²SCAN puts the magnetic metals Cr, Fe and Co too low in energy beside many of their compounds, so one that has been made can seem unstable, most of all where that element is among its competing phases. In our tests, the formation energies of CoSb, Co₂P, Zr₂Co, HfCo₂, FeGe, FeSi and Cr₃Si lay about 0.1 to 0.2 eV per atom above measured ones, but those of Pt's alloys with Cr or Fe (CrPt₃, FePt, FePt₃ and Fe₃Pt) lay about as far below. r²SCAN puts grey tin, the reference for Sn, about 0.1 eV per atom too far below white tin, the metal (against the real difference in Mehl et al., arXiv:2010.07168). So a metal's formation energy can be about 0.1 eV too high for each Sn atom, as our fit to measured intermetallics also finds, with a wide scatter. That changes its energy above the hull only where elemental Sn is a competing phase.", "r²SCAN can give a metal moments that are too large, or that the real one lacks, and can choose the wrong order."], "values": {"formation_energy_eV_per_atom": -0.04, "energy_above_hull_meV_per_atom": 280, "cohesive_energy_eV_per_atom": 4.18, "band_gap_eV": 0.0, "states_at_fermi_level_per_eV_per_atom": 0.58, "unenhanced_sommerfeld_coefficient_mJ_per_K2_per_mol_of_atoms": 1.37, "density_g_per_cm3": 7.94, "volume_Å3_per_atom": 17.54, "magnetic_order": "antiferromagnetic", "kind_of_order_is_decided_in_this_method": true, "net_moment_μB_per_formula_unit": 0.0, "formation_energy_with_spin_orbit_eV_per_atom": -0.04, "band_gap_with_spin_orbit_eV": 0.0, "states_at_fermi_level_with_spin_orbit_per_eV_per_atom": 0.58, "dimensions_of_bonding": 3, "is_polar": false, "nearest_neighbours_Å": {"Co–Sn": 2.56, "Y–Sn": 3.17}, "neighbours": {"Y": "6 Sn at 3.17 Å, 12 Co at 3.41 Å and 2 Y at 4.02 Å", "Co": "4 Sn at 2.56 Å, 4 Co at 2.75 Å and 4 Y at 3.41 Å", "Sn": "6 Co at 2.56 Å, 3 Y at 3.17 Å and 3 Sn at 3.17 Å"}, "lowest_mixture_of_other_formulas": [{"formula": "YSn2", "space_group": "Cmcm", "share_of_atoms": 0.5, "formation_energy_eV_per_atom": -0.639, "structure_is_from": "the Materials Project"}, {"formula": "Co", "share_of_atoms": 0.5}], "energy_above_that_mixture_meV_per_atom": 280}, "structure": {"cell": {"a": 5.498, "c": 4.019}, "sites": [["Y", "1a", 0, 0, 0], ["Co", "3g", 0.5, 0, 0.5], ["Sn", "2c", "1/3", "2/3", 0]], "relaxed_in": "r²SCAN", "before_relaxation": {"source": "a guess, made by putting other elements into a known structure and scaling its cell", "space_group": "P6/mmm", "cell": {"a": 5.52, "c": 3.819}, "sites": [["Y", "1a", 0, 0, 0], ["Co", "3g", 0.5, 0, 0.5], ["Sn", "2c", "1/3", "2/3", 0]]}}, "run_times": {"relaxation_and_ground_state": ["The learned potential PET-OMat, first guess at the structure, which DFT may not use (6 atoms): 9 s on 4 vCPUs (AMD EPYC).", "r²SCAN single point, 9 runs: from 7 s (6 atoms, 441 k-points, light settings) to 21 s (6 atoms, 972 k-points, spin-polarised) on 4 vCPUs (AMD EPYC), summing to 2.0 min.", "r²SCAN single point, 6 runs (12 atoms, spin-polarised): from 13 s (245 k-points, light settings) to 28 s (216 k-points, light settings) on 16 vCPUs (AMD EPYC), summing to 2.1 min.", "r²SCAN relaxation, 5 runs (spin-polarised): from 12 s (6 atoms, 490 k-points, 6 steps) to 30 s (12 atoms, 245 k-points, 5 steps) on 16 vCPUs (AMD EPYC), summing to 86 s.", "r²SCAN single point with band energies (12 atoms, 486 k-points, bands at 95 k-points, spin-polarised): 26 s on 16 vCPUs (AMD EPYC).", "r²SCAN single point with density of states (12 atoms, 108 k-points, 864-point k-mesh for the density of states, spin-polarised): 17 s on 16 vCPUs (AMD EPYC).", "r²SCAN+SOC single point with density of states (12 atoms, 108 k-points, 864-point k-mesh for the density of states): 39 s on 16 vCPUs (AMD EPYC).", "Together these used 88 vCPU-minutes."]}}